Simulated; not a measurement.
{"formula": "ScHf2Ni9", "space_group": "P4/mmm", "property": "orbital make-up of the electronic states", "method": {"name": "r²SCAN, with Löwdin's projections of the states", "program": "our DFT code", "known_error": "In our tests on 61 crystals, our DFT code and VASP agreed within 0.05 eV on a centre and 1 point on a share nine times in ten, but another choice of orbitals often changes a share by 10 to 60% of itself, and typically moves a centre by 0.1 eV, or by 0.3 for an early metal's d and 0.7 for a metal's p."}, "notes": ["Our DFT code projects the states on free atoms' orbitals, made orthogonal by Löwdin's method, and our own script averages over energy, so counts and shares are approximate.", "A shell's centre is the mean energy of the middle 80% of its filled states, over all its element's atoms, and its marks are the means around their 10% and 90% points. Its count includes its share of the bonds, so a formally empty shell has one too.", "Energies are from the Fermi level, and states are counted down to −12 eV, or −17 for Sc 3d and Hf 5d. A shell may have gaps between its marks, so its centre is a mean and needn't be a level. Weight in a distant band can pull a mark far out, and the centre too.", "Densities of states are of both spins, and are converged to about 5%, except beside narrow peaks and in dips. Those at the Fermi level are averaged over about 0.1 eV, so beside a steep edge they take in its tail.", "The rest of the states lies in shells that aren't named, such as most elements' outer s, or in no orbital, as between the atoms. Most metals' empty p shells aren't projected on, so their neighbours' counts and shares take in part of that weight.", "The d shell of Sc is wide enough to take in part of the neighbours' states, so its weight in the filled states and at the Fermi level can be too high.", "These states are calculated without spin–orbit coupling, which would split Hf 5d."], "caution": "The crystal's structure or ground state is in some doubt; see the notes after the results.", "structure": {"cell": {"a": 3.683, "c": 11.056}, "sites": [["Sc", "1a", 0, 0, 0], ["Hf", "2g", 0, 0, 0.3314], ["Ni", "1c", 0.5, 0.5, 0], ["Ni", "2e", 0, 0.5, 0.5], ["Ni", "2h", 0.5, 0.5, 0.3343], ["Ni", "4i", 0, 0.5, 0.1668]], "relaxed_in": "r²SCAN", "starting_structure": "a calculated one from the Alexandria database"}, "values": {"filled_shells": {"Sc 3d": {"electrons_per_atom": 2.1, "centre_eV": -2.46, "lower_mark_eV": -4.2, "upper_mark_eV": -0.7}, "Hf 5d": {"electrons_per_atom": 3.3, "centre_eV": -3.13, "lower_mark_eV": -4.8, "upper_mark_eV": -1.1}, "Ni 3d": {"electrons_per_atom": 8.9, "centre_eV": -1.84, "lower_mark_eV": -3.4, "upper_mark_eV": -0.6}}, "states_at_the_fermi_level_per_eV_per_atom": 0.38, "mean_states_per_eV_per_atom_in_ranges_from_the_fermi_level": {"−1.5 to 0 eV": 1.94, "−0.3 to 0 eV": 1.05, "0 to 0.3 eV": 0.14, "0 to 1.5 eV": 0.38}, "shares_at_the_fermi_level_percent": {"Ni 3d": 87, "Hf 5d": 3, "Sc 3d": 1, "the rest": 8}, "states_at_the_fermi_level_per_eV_per_atom_of_its_element": {"Sc 3d": 0.064, "Hf 5d": 0.077, "Ni 3d": 0.44}}, "ground_state": {"method": "r²SCAN", "program": "our DFT code", "energy_above_hull_meV_per_atom": 16, "magnetic_order": "ferromagnetic", "kind_of_order_is_decided_in_this_method": false}, "notes_on_the_results": {"notes": ["Within 1.5 eV of the Fermi level the density of states, per eV and atom and averaged over about 0.1 eV, is highest (3.31) at the lower end of that range. Within 1.5 eV of the Fermi level it is lowest (0.035) at +0.65 eV.", "The remaining notes are on the crystal's structure and ground state.", "Another structure of this formula, one built by analogy in space group R-3m, lies 6 meV per atom below the crystal.", "The magnetic order is undecided, since no order with opposed spins was tried. DFT often gives a metal weak moments that the real one lacks, so this one's may not be real."]}, "run_times": {"this_property": ["Our DFT code, r²SCAN single point with density of states (12 atoms, 400 k-points, 1,944-point k-mesh for the density of states, spin-polarised): 86 s on 16 vCPUs (AMD EPYC)."]}}